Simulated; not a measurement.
{"formula": "CsPb2MoF8", "space_group": "P-1", "property": "magnetic ground state among collinear orders", "method": {"name": "r²SCAN+U (U = 2.7 eV on Mo)", "program": "dft", "known_error": "On oxides and halides with a U in our tests, it told rightly whether a magnet has a net moment or is an antiferromagnet in 158 of 184, missed measured ordered moments by 0.3 μB on average, and gave an order to 10 of 11 that really have none. Its competing phases and elements may have used any of our builds. Put on one zero, their energies agreed within 0.13 meV per atom in nine of ten, but about one magnetic run in fifty ended in another state."}, "notes": ["The moments are spins alone, and a site's is that within a sphere whose radius is about 0.4 of its atom's shortest bond. That holds only a third to three quarters of a 4d or 5d ion's spin.", "The values with spin–orbit coupling rest on a further run, with no atom moved and the spins started along c. All the others leave it out.", "The gap in r²SCAN+U may be too narrow, but a U on Mo or W can also open a gap in a crystal that is really a metal."], "caution": "Some of these results are doubtful; see the notes after them.", "structure": {"cell": {"a": 4.882, "b": 5.807, "c": 8.033, "alpha": 93.71, "beta": 99.97, "gamma": 98.07}, "sites": [["Cs", "1a", 0, 0, 0], ["Pb", "2i", 0.4586, 0.5105, 0.7463], ["Mo", "1b", 0, 0, 0.5], ["F", "2i", -0.011, 0.7331, 0.3075], ["F", "2i", 0.143, 0.7897, 0.6843], ["F", "2i", 0.379, 0.206, 0.4946], ["F", "2i", 0.4472, 0.7133, 0.0188]], "relaxed_in": "r²SCAN+U (U = 2.7 eV on Mo)", "starting_structure": "a calculated one from the Alexandria database"}, "values": {"magnetic_order": "antiferromagnetic", "kind_of_order_is_decided_in_this_method": true, "net_moment_μB_per_formula_unit": 0.0, "site_moments_μB": {"Mo": [1.75, -1.75]}, "with_spin_orbit": {"sizes_of_spin_moments_μB": {"Mo": 1.75}}, "without_it_on_the_same_k_points": {"sizes_of_spin_moments_μB": {"Mo": 1.75}}, "list_of_orders": [{"order": "the ground state's order (spins opposed in all of the Mo–Mo pairs at 4.88 Å, all at 5.81 Å and all at 8.03 Å)", "energy_meV_per_magnetic_atom": -0.7}, {"order": "spins opposed in all of the Mo–Mo pairs at 4.88 Å, all at 5.81 Å and none at 8.03 Å", "energy_meV_per_magnetic_atom": -0.7}, {"order": "spins opposed in all of the Mo–Mo pairs at 4.88 Å, none at 5.81 Å and all at 8.03 Å", "energy_meV_per_magnetic_atom": -0.7}, {"order": "spins opposed in all of the Mo–Mo pairs at 4.88 Å, none at 5.81 Å and none at 8.03 Å", "energy_meV_per_magnetic_atom": -0.7}, {"order": "parallel spins", "energy_meV_per_magnetic_atom": 0}]}, "ground_state": {"method": "r²SCAN+U", "program": "dft", "energy_above_hull_meV_per_atom": 67}, "notes_on_the_results": {"notes": ["By their coarse meshes of k-points, the list's energies can be several meV off.", "The lowest orders that were compared lie within 1 meV per magnetic atom of each other, so in this method the crystal would order only below about 10 K, if at all, unless other pairs of spins couple more strongly.", "Started from a learned potential's guess instead, DFT relaxes the crystal into another form, with space group P-1 and 18.21 Å³ per atom, which is 32 meV per atom lower, and which the energy above the hull doesn't count. That form is antiferromagnetic, with moments of up to 1.73 μB within atomic spheres.", "Spins are opposed in all of the Mo–Mo pairs at 4.88 Å and in all at 5.81 Å. The spins form alternating (−1 1 1) layers, 3.7 Å apart.", "This is the lowest state found from nine collinear starts. The list's distances and energies, per Mo, are from rougher runs with fewer k-points, on the structure relaxed from parallel spins. With the full k-points, and relaxed only where that promised a gain, this state lies 0.7 meV per Mo below parallel spins. Relaxing this order promised next to no gain, so its structure is the one to which the parallel start relaxed. The list leaves out further states, from −0.1 up."]}}